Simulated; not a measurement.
{"title": "Later ligand exchange, on hydroxylated anatase TiO₂(001), with 4.7 terminal OH per nm²: first Ti(OtBu)₄ binds at O–H and loses OtBu as tBuOH; and in this step the grafted group loses OtBu as tBuOH to another O–H", "sort": "later ligand exchange", "process": "Steps of this sort occur in a precursor's half-cycle of atomic layer deposition. These molecules and this surface are one of many combinations that were calculated for comparison, and need not be a working process.", "equation": "O–H* + O–Ti(OtBu)₃* → (O)₂Ti(OtBu)₂* + tBuOH", "notation": "A star marks what is bound to the surface. The atoms before a grafted atom count the surface's hydrogens that its ligands have taken, and it may be bonded to more. OtBu is tert-butoxo.", "surface": "hydroxylated anatase TiO₂(001), with 4.7 terminal OH per nm², carrying the product of O–H* + Ti(OtBu)₄ → O–Ti(OtBu)₃* + tBuOH. Its Ti atom is bonded to one O and one OH of the face's own", "molecules": ["Ti(OtBu)₄, tetrakis(tert-butoxo)titanium", "tBuOH, tert-butanol"], "series": [{"series": "on several surfaces: first Ti(OtBu)₄ binds at X–H and loses OtBu as tBuOH; and in this step the grafted group loses OtBu as tBuOH to another X–H", "what_changes": "the surface", "here": "hydroxylated anatase TiO₂(001), with 4.7 terminal OH per nm²"}, {"series": "on hydroxylated anatase TiO₂(001), with 4.7 terminal OH per nm²: first TiL₄ binds at O–H and loses L as HL; and in this step the grafted group loses L as HL to another O–H", "what_changes": "the ligand L", "here": "OtBu"}, {"series": "on hydroxylated anatase TiO₂(001), with 4.7 terminal OH per nm²: Ti(OtBu)₄ loses one OtBu after another, the first as it arrives from the gas", "what_changes": "the number of ligands already lost", "here": 1}], "method": {"slab": "The slab was cut from the bulk crystal, with 4 trilayers, of which the lowest 2 are held. Split water has opened every third row of its Ti–O–Ti bridges, at places that were sought with the learned potential PET-MAD and ranked in r²SCAN+rVV10. Its back has the same ending, which is held too. The cell has r²SCAN+rVV10's own lattice constants. The spacing of the opened rows is this cell's, and the slab leaves out the real clean face's reconstruction. One OH in six gives no hydrogen bond. For this record DFT relaxed all but the 63 held atoms of the slab's 168 (Ti₃₇C₁₂H₃₈O₈₁), in a periodic cell of 11.33 by 11.33 Å at 90° (1.28 nm²) that is 30 Å high.", "dft": "Plane-wave PAW DFT in our DFT code, with a cutoff of 540 eV (around which the plane waves fade out), a 2×2 mesh of k-points shifted from Γ by 0.5 and 0.5 of a step, Gaussian smearing of 0.01 eV and a dipole correction. Each gas is one molecule in a box, at the same cutoff. Structures were converged on r²SCAN+rVV10's own forces, to 0.03 eV/Å unless a doubt says otherwise, by our optimiser, in which a learned potential only chooses the next point. Each energy is then a single point with a search for lower electronic states, magnetic ones included. The values in HSE06-D3(BJ), rev-vdW-DF2, RPBE and ωB97M-V are such single points on r²SCAN+rVV10's structures, and not those methods' own minima or saddles. RPBE has no dispersion term, so can put a state that dispersion binds, as it does a large adsorbed molecule, far too high.", "search": "Paths were searched with the potential PET-MAD (PET-MAD-S 1.6, learned from r²SCAN without spin), with D3(BJ) added. From 27 choices of reacting atoms it relaxed 223 poses with the bonds half made, tried to climb from 32 of them to saddles, and drove the bonds from 20 other starts, and found 40 paths, repeats included. The choices were of these sorts: at an OH bonded to two Ti, with that group's own hydrogen; at an OH bonded to one Ti, with that group's own hydrogen; at an OH bonded to one Ti, with the proton of a neighbour, an OH bonded to one Ti; at an OH bonded to two Ti, with the proton of a neighbour, an OH bonded to one Ti; at an O atom bonded to three Ti, with the proton of a neighbour, an OH bonded to one Ti. A second learned potential made 192 further searches for saddles. The path that is given began as the second potential's proposal. 10 of the lowest paths were then tried in DFT. The record gives one that runs downhill from the gas if there is one, and otherwise the lowest, preferring those without side reactions. Each saddle has a negative curvature in DFT, and was followed down on both sides. A lower path, or another reaction altogether, may exist.", "zero_point_terms": "They are harmonic, from the vibrations of 12 atoms at and around the reacting bonds, with all the others held. Each is for r²SCAN+rVV10's own states, and needn't suit a method whose value is between others. None is given for a value whose free molecule isn't wholly among those atoms.", "warnings": "The optimiser's points go through the program's interface for dynamics, which can warn of a trajectory's energy whenever the search jumps to an unrelated structure. A real change of electronic state at a given structure shows against its single point, and is then listed as a doubt."}, "known_errors": ["This sort of step missed our check against measurements. Against 4 measured apparent activation energies, of silanes with silica's OH and of water with Al–CH₃, with zero-point terms added, r²SCAN+rVV10 was off by 0.27 eV on average (31% of their mean size), and too low in 2. On the same structures the error was 0.26 eV (30%) in HSE06-D3(BJ), 0.28 eV (33%) in rev-vdW-DF2, 0.48 eV (56%) in RPBE. Of 5 differences over 0.3 eV between those cases, r²SCAN+rVV10 had the right sign in 3, and was off by 0.45 eV (55%) on average. One reference was measured in supercritical CO₂, and one is our slope through two measured rates. No barrier of a metal precursor, or on a nitride, was checked. As a rough test of energies, one molecule's ligand exchanges in r²SCAN+rVV10 released this share of a whole cycle's measured heat, which includes the film's condensation: 72% for Al₂O₃.", "In 97 random steps of this kind, searched with one potential, a second search with twice the tries found a path more than 0.1 eV lower, or one with no barrier, in 16, where barriers averaged 0.9 eV. Three slower ones hadn't ended, and neither search can find a mechanism that wasn't among its routes.", "On our structures, mostly of non-metals, VASP's single points repeated 133 of r²SCAN+rVV10's barriers to 0.008 eV on average (1% of their mean size), and 159 reaction energies to 0.012 eV (1%). A finer k-mesh moved such values by under 0.01 eV on average (under 1%), and by 0.17 eV at most.", "Energies are electronic ones, extrapolated to no smearing, with no zero-point, thermal or entropy terms and no spin–orbit coupling. They hold for this slab and coverage, and the slab's size wasn't varied for this case."], "doubts": ["Some of these results are doubtful; see the notes after them."], "reacting_bonds": {"site_and_mechanism": "at an OH bonded to two Ti, with the proton of a neighbour, an OH bonded to one Ti", "bonds_to_form": ["H122–O131"], "bonds_to_break": ["O119–H122"], "pairs_that_the_search_drew_together": ["H121–O119"], "bonds_free_to_break_or_stay": ["Ti126–O131", "O116–H121"]}, "outcome": "One saddle was found on the path. The path's largest rise is from the surface before the step to the products apart.", "values": [{"quantity": "barrier", "definition": "The energy of the saddle less that of the surface before the step. The path itself starts 0.13 eV above the latter, and no barrier between those two was calculated.", "eV": {"r²SCAN+rVV10": 0.19, "HSE06-D3(BJ)": 0.2, "rev-vdW-DF2": 0.21, "RPBE": 0.25, "ωB97M-V": 0.21}, "agreement": "The slab's 4 methods with dispersion span 0.02 eV, or 11% of r²SCAN+rVV10's value.", "zero_point_term_to_add_eV": {"r²SCAN+rVV10": -0.09}}, {"quantity": "reverse barrier", "definition": "The energy of the saddle less that of the path's end.", "eV": {"r²SCAN+rVV10": 0.03, "HSE06-D3(BJ)": 0.06, "rev-vdW-DF2": 0.03, "RPBE": 0.06, "ωB97M-V": 0.08}, "agreement": "The slab's 4 methods with dispersion span 0.05 eV.", "zero_point_term_to_add_eV": {"r²SCAN+rVV10": -0.1}}, {"quantity": "largest rise", "definition": "Each method's own largest rise from one state to a later one, between the reactants and the products, among the states that it calculated. In r²SCAN+rVV10 it's from the surface before the step to the products apart.", "eV": {"r²SCAN+rVV10": 1.59, "HSE06-D3(BJ)": 1.55, "rev-vdW-DF2": 1.42, "RPBE": 0.25, "ωB97M-V": 1.53}, "agreement": "The slab's 4 methods with dispersion span 0.17 eV, or 11% of r²SCAN+rVV10's value."}, {"quantity": "reaction energy", "definition": "The energy of the products apart less that of the surface before the step. It's negative where the step releases energy. The surface after was relaxed from this path's end, and may not be in its lowest form.", "eV": {"r²SCAN+rVV10": 1.59, "HSE06-D3(BJ)": 1.55, "rev-vdW-DF2": 1.42, "RPBE": 0.2, "ωB97M-V": 1.53}, "agreement": "The slab's 4 methods with dispersion agree on the sign, and span 0.17 eV, or 11% of r²SCAN+rVV10's value. RPBE, without dispersion, has the same sign as r²SCAN+rVV10."}, {"quantity": "reaction energy to the lowest product found", "definition": "The same equation's energy, to the lowest product of a separate search over sites and conformers, which a learned potential proposed and DFT relaxed. No path to that product was calculated. This case's series take this value. Its route or site, before it relaxed: at an OH bonded to two Ti, with that group's own hydrogen. In it O116 is bonded to Ti105 and Ti126; Ti126 is bonded to O131, O123, O116 and O145.", "eV": {"r²SCAN+rVV10": 0.64, "HSE06-D3(BJ)": 0.59, "rev-vdW-DF2": 0.55, "RPBE": -0.56, "ωB97M-V": 0.62}, "agreement": "The slab's 4 methods with dispersion agree on the sign, and span 0.09 eV, or 14% of r²SCAN+rVV10's value. RPBE, without dispersion, has the opposite sign to r²SCAN+rVV10."}, {"quantity": "reaction energy before anything leaves", "definition": "The energy of the path's end less that of the surface before the step.", "eV": {"r²SCAN+rVV10": 0.16, "HSE06-D3(BJ)": 0.14, "rev-vdW-DF2": 0.18, "RPBE": 0.19, "ωB97M-V": 0.13}, "agreement": "The slab's 4 methods with dispersion agree on the sign, and span 0.05 eV, or 31% of r²SCAN+rVV10's value. RPBE, without dispersion, has the same sign as r²SCAN+rVV10.", "zero_point_term_to_add_eV": {"r²SCAN+rVV10": 0.0}}, {"quantity": "desorption energy of what leaves", "definition": "The energy of the products apart less that of the path's end. It includes the surface's relaxation afterwards, and no barrier to it was searched for.", "eV": {"r²SCAN+rVV10": 1.43, "HSE06-D3(BJ)": 1.41, "rev-vdW-DF2": 1.23, "RPBE": 0.01, "ωB97M-V": 1.4}, "agreement": "The slab's 4 methods with dispersion agree on the sign, and span 0.20 eV, or 14% of r²SCAN+rVV10's value."}], "rate_constants": {"about": "log₁₀ of rates in s⁻¹ over one saddle at one site, by harmonic transition-state theory. Each takes its method's energies, and r²SCAN+rVV10's quantum vibrations of the atoms that the zero-point terms cover, with those under 50 cm⁻¹ raised to that. The spread is that of the methods with dispersion. It isn't the whole error, since tunnelling, other paths, anharmonic motion and the other atoms' entropy are left out. None is given where a barrier is too low for the theory, or from a molecule that the method binds by under 3kT. They haven't been checked against measurements, and aren't rates of growth or etching.", "tables": [{"of": "From the surface before the step over the saddle. The products lie above this saddle, so the whole step can be far slower.", "rates": [{"celsius": 100, "log10_per_second": {"r²SCAN+rVV10": 11.4, "HSE06-D3(BJ)": 11.2, "rev-vdW-DF2": 11.1, "RPBE": 10.5, "ωB97M-V": 11.1}, "spread_in_decades": 0.3}, {"celsius": 200, "log10_per_second": {"r²SCAN+rVV10": 11.7, "HSE06-D3(BJ)": 11.5, "rev-vdW-DF2": 11.4, "RPBE": 11.0, "ωB97M-V": 11.5}, "spread_in_decades": 0.3}, {"celsius": 300, "log10_per_second": {"r²SCAN+rVV10": 11.9, "HSE06-D3(BJ)": 11.8, "rev-vdW-DF2": 11.7, "RPBE": 11.3, "ωB97M-V": 11.7}, "spread_in_decades": 0.2}, {"celsius": 400, "log10_per_second": {"r²SCAN+rVV10": 12.1, "HSE06-D3(BJ)": 11.9, "rev-vdW-DF2": 11.9, "RPBE": 11.6, "ωB97M-V": 11.9}, "spread_in_decades": 0.2}]}]}, "states": {"about": "All of these are r²SCAN+rVV10's, unless a key names another method. An atom's number is its place in the cell, and a bonded neighbour is any atom within about 1.3 times the sum of the covalent radii, which at a saddle can be a mere contact. Energies count from the surface before the step, with any arriving gas far away. An imaginary wavenumber is from DFT's curvature along a direction that the optimiser's model gave, so its size is a lower limit. Stiff vibrations are the harmonic ones above 1300 cm⁻¹, of the atoms around the reacting bonds alone. A slab's gap and edges are those of the whole thin slab at its k-points, surface states and underside included, so they aren't the material's own. Those points omit Γ, so they can overstate even the slab's gap, and serve only to compare states. Where a molecule has no bound empty level, its LUMO is a state of its box. The dipole is the whole cell's, and is positive where its positive end is on top.", "in_order": [{"state": "the surface before the step", "is": "a minimum", "energy_eV": 0.0, "lengths_Å": {"H122–O131": 3.41, "O119–H122": 1.0, "H121–O119": 1.94, "Ti126–O131": 1.79, "O116–H121": 0.98}, "stiff_vibrations_per_cm": [2940, 3412], "bonded_neighbours_Å": {"O116": "H121 0.98, Ti105 1.85, Ti126 2.24", "O119": "H122 1.00, Ti108 1.78", "H121": "O116 0.98", "H122": "O119 1.00", "Ti126": "O145 1.78, O131 1.79, O159 1.89, O123 1.90, O116 2.24", "O131": "C128 1.44, Ti126 1.79"}, "bader_charges_e": {"O116": -1.21, "O119": -1.18, "H121": 0.63, "H122": 0.65, "Ti126": 2.3, "O131": -1.11}, "gap_eV": {"r²SCAN+rVV10": 2.03, "HSE06-D3(BJ)": 3.13}, "band_edges_from_the_vacuum_eV": {"r²SCAN+rVV10": {"highest_filled": -6.25, "lowest_empty": -4.22}, "HSE06-D3(BJ)": {"highest_filled": -7.03, "lowest_empty": -3.91}}, "dipole_e_Å": 0.49}, {"state": "the path's start", "is": "a minimum", "energy_eV": 0.13, "lengths_Å": {"H122–O131": 1.54, "O119–H122": 1.02, "H121–O119": 5.07, "Ti126–O131": 1.9, "O116–H121": 0.97}}, {"state": "the saddle", "is": "a saddle", "energy_eV": 0.19, "lengths_Å": {"H122–O131": 1.2, "O119–H122": 1.21, "H121–O119": 5.0, "Ti126–O131": 1.98, "O116–H121": 0.97}, "angles_deg": {"O119–H122–O131": 178, "Ti126–O131–H122": 122}, "imaginary_wavenumber_per_cm": 482, "stiff_vibrations_per_cm": [1474, 3616], "bonded_neighbours_Å": {"O116": "H121 0.97, Ti105 1.89, Ti126 2.21", "O119": "H122 1.21, Ti108 1.75", "H121": "O116 0.97", "H122": "O131 1.20, O119 1.21", "Ti126": "O145 1.77, O159 1.80, O123 1.85, O131 1.98, O116 2.21", "O131": "H122 1.20, C128 1.46, Ti126 1.98"}, "bader_charges_e": {"O116": -1.22, "O119": -1.14, "H121": 0.62, "H122": 0.64, "Ti126": 2.31, "O131": -1.18}, "gap_eV": {"r²SCAN+rVV10": 2.49, "HSE06-D3(BJ)": 3.6}, "dipole_e_Å": 0.76}, {"state": "the path's end", "is": "a minimum", "energy_eV": 0.16, "lengths_Å": {"H122–O131": 1.05, "O119–H122": 1.45, "H121–O119": 5.05, "Ti126–O131": 2.05, "O116–H121": 0.97}, "stiff_vibrations_per_cm": [1507, 2234, 3623], "bonded_neighbours_Å": {"O116": "H121 0.97, Ti105 1.90, Ti126 2.18", "O119": "Ti108 1.72", "H121": "O116 0.97", "H122": "O131 1.05", "Ti126": "O145 1.77, O159 1.80, O123 1.83, O131 2.05, O116 2.18", "O131": "H122 1.05, C128 1.47, Ti126 2.05"}, "bader_charges_e": {"O116": -1.23, "O119": -1.1, "H121": 0.62, "H122": 0.65, "Ti126": 2.3, "O131": -1.2}, "gap_eV": {"r²SCAN+rVV10": 2.73, "HSE06-D3(BJ)": 3.82}, "dipole_e_Å": 0.87}, {"state": "the surface after the step", "is": "a minimum", "lengths_Å": {"H121–O119": 4.2, "O116–H121": 0.96}, "stiff_vibrations_per_cm": [3806], "bonded_neighbours_Å": {"O116": "H121 0.96, Ti126 1.95, Ti105 2.03", "O119": "Ti108 1.69", "H121": "O116 0.96", "Ti126": "O145 1.76, O159 1.77, O123 1.79, O116 1.95"}, "bader_charges_e": {"O116": -1.25, "O119": -1.05, "H121": 0.62, "Ti126": 2.27}, "gap_eV": {"r²SCAN+rVV10": 2.91, "HSE06-D3(BJ)": 4.03}, "band_edges_from_the_vacuum_eV": {"r²SCAN+rVV10": {"highest_filled": -6.72, "lowest_empty": -3.81}, "HSE06-D3(BJ)": {"highest_filled": -7.49, "lowest_empty": -3.46}}, "dipole_e_Å": 0.78}, {"state": "the leaving gas", "is": "a molecule of C₄H₁₀O", "lengths_Å": {"H122–O131": 0.96}, "stiff_vibrations_per_cm": [1331, 3797], "bonded_neighbours_Å": {"H122": "O131 0.96", "O131": "H122 0.96, C128 1.44"}, "bader_charges_e": {"H122": 0.55, "O131": -1.11}, "homo_lumo_gap_eV": {"r²SCAN+rVV10": 6.23, "HSE06-D3(BJ)": 6.82}}]}, "structures": {"about": "Positions in Å of the reacting groups and the atoms that hold them, with the vacuum along +z. The slab is periodic in its plane, so two bonded atoms may be printed a cell apart. The minima and saddles are r²SCAN+rVV10's.", "the path's start": "Ti105 0.01 6.03 15.51; Ti108 -3.78 6.01 15.55; O116 0.40 4.99 17.02; O119 -3.71 4.94 17.00; H121 1.36 4.88 17.15; H122 -2.92 4.92 17.64; O123 -0.23 2.45 16.90; Ti126 -0.43 3.49 18.47; C127 -1.20 5.49 20.91; C128 -1.97 5.85 19.65; C129 -3.47 5.94 19.96; C130 -1.47 7.17 19.07; O131 -1.77 4.81 18.66; H132 -1.53 4.53 21.30; H133 -0.13 5.44 20.70; H134 -1.36 6.25 21.68; H135 -4.03 6.26 19.09; H136 -3.84 4.96 20.27; H137 -3.63 6.65 20.76; H138 -0.40 7.09 18.82; H139 -1.60 7.98 19.78; H140 -2.01 7.42 18.15; O145 -1.13 2.23 19.51; O159 1.18 3.73 19.25", "the saddle": "Ti105 0.00 6.05 15.50; Ti108 -3.77 6.02 15.58; O116 0.35 5.02 17.04; O119 -3.68 4.98 16.98; H121 1.31 4.92 17.17; H122 -2.77 4.92 17.78; O123 -0.22 2.44 16.91; Ti126 -0.45 3.49 18.42; C127 -1.28 5.49 20.83; C128 -2.08 5.88 19.59; C129 -3.56 5.96 19.92; C130 -1.56 7.19 19.02; O131 -1.89 4.84 18.59; H132 -1.62 4.52 21.22; H133 -0.22 5.42 20.60; H134 -1.42 6.24 21.61; H135 -4.14 6.29 19.05; H136 -3.94 4.99 20.25; H137 -3.72 6.69 20.73; H138 -0.51 7.11 18.76; H139 -1.69 8.00 19.74; H140 -2.12 7.46 18.11; O145 -1.19 2.28 19.49; O159 1.15 3.73 19.23", "the path's end": "Ti105 0.00 6.05 15.49; Ti108 -3.78 6.03 15.59; O116 0.34 5.03 17.06; O119 -3.74 5.00 16.96; H121 1.30 4.95 17.18; H122 -2.65 4.93 17.92; O123 -0.18 2.44 16.93; Ti126 -0.39 3.49 18.41; C127 -1.24 5.54 20.83; C128 -2.05 5.94 19.62; C129 -3.54 6.04 19.95; C130 -1.53 7.23 19.00; O131 -1.89 4.86 18.63; H132 -1.59 4.59 21.24; H133 -0.18 5.46 20.58; H134 -1.34 6.31 21.61; H135 -4.11 6.33 19.07; H136 -3.91 5.08 20.31; H137 -3.68 6.79 20.73; H138 -0.48 7.13 18.73; H139 -1.64 8.05 19.71; H140 -2.10 7.49 18.10; O145 -1.17 2.32 19.50; O159 1.19 3.71 19.23"}, "notes_on_the_results": {"doubts": ["This path's product lies 1.0 eV above the lowest that was found in r²SCAN+rVV10, so the rise to it is this path's alone, and the step's may be far lower."]}, "run_times": ["search for the lowest product with the learned potential PET-MAD and D3(BJ), 2 runs (168 to 183 atoms): 1,098 to 1,158 s each on 16 vCPUs (AMD EPYC).", "first guesses at the step's saddles with the learned potential PET-MAD and D3(BJ), 2 runs (168 to 183 atoms): 1,050 to 1,433 s each on 16 vCPUs (AMD EPYC, Intel Xeon).", "relaxations with a learned potential, and not DFT, 2 runs (153 to 168 atoms): 27 to 59 s each on one shared H100.", "checks of the proposed structures with the learned potential PET-MAD and D3(BJ), 3 runs (168 to 183 atoms): 117 to 722 s each on 8 vCPUs (AMD EPYC, Intel Xeon).", "r²SCAN+rVV10 relaxation in our DFT code, with the learned potential PET-MAD choosing the steps, 11 runs (126 to 168 atoms): 88 to 474 s each on 16 vCPUs (AMD EPYC, Intel Xeon).", "r²SCAN+rVV10 single point in our DFT code, with a search for lower electronic states, 16 runs (126 to 168 atoms): 220 to 1,008 s each on 16 vCPUs (AMD EPYC, AMD EPYC 9755, Intel Xeon).", "r²SCAN+rVV10 relaxation of a molecule in our DFT code, with the learned potential PET-MAD choosing the steps (57 atoms): 153 s on 16 vCPUs (Intel Xeon).", "r²SCAN+rVV10 single point of a molecule in our DFT code, with a search for lower electronic states (57 atoms): 102 s on 16 vCPUs (Intel Xeon).", "search for the step's paths with the learned potential PET-MAD and D3(BJ) (168 atoms): 7,053 s on 16 vCPUs (AMD EPYC).", "searches for saddles and their ends with a learned potential, and not DFT, 3 runs (168 atoms): 47 to 293 s each on one shared H100.", "turning groups about their bonds, with no energies: 3 s on 4 vCPUs (AMD EPYC).", "r²SCAN+rVV10 search for saddles and their ends in our DFT code, with the learned potential PET-MAD choosing the steps (168 atoms): 6,566 s on 16 vCPUs (Intel Xeon).", "r²SCAN+rVV10 relaxation of a molecule in our DFT code, with the learned potential PET-MAD choosing the steps, 2 runs (15 atoms): 27 to 122 s each on 8 vCPUs (AMD EPYC, Intel Xeon).", "r²SCAN+rVV10 single point of a molecule in our DFT code, with a search for lower electronic states, 2 runs (15 atoms): 40 to 176 s each on 8 vCPUs (AMD EPYC 9755, Intel Xeon).", "rev-vdW-DF2 single point in our DFT code, with a search for lower electronic states, 2 runs (153 to 168 atoms): 257 to 411 s each on 16 vCPUs (AMD EPYC 9755, Intel Xeon).", "RPBE single point in our DFT code, with a search for lower electronic states, 2 runs (153 to 168 atoms): 254 to 654 s each on 16 vCPUs (Intel Xeon).", "HSE06-D3(BJ) single point in our DFT code, with a search for lower electronic states, 2 runs (153 to 168 atoms): 42 to 50 s each on one H100.", "ωB97M-V single point in our DFT code, with a search for lower electronic states, 2 runs (153 to 168 atoms): 111 to 114 s each on one H100.", "rev-vdW-DF2 single point of a molecule in our DFT code, with a search for lower electronic states (15 atoms): 153 s on 8 vCPUs (Intel Xeon).", "RPBE single point of a molecule in our DFT code, with a search for lower electronic states (15 atoms): 70 s on 8 vCPUs (Intel Xeon).", "HSE06-D3(BJ) single point of a molecule in our DFT code, with a search for lower electronic states (15 atoms): 278 s on 8 vCPUs (Intel Xeon).", "ωB97M-V single point of a molecule in our DFT code, with a search for lower electronic states (15 atoms): 499 s on 8 vCPUs (Intel Xeon).", "rev-vdW-DF2 single points on 3 structures in our DFT code, with a search for lower electronic states (168 atoms): 386 s on 16 vCPUs (AMD EPYC).", "RPBE single points on 3 structures in our DFT code, with a search for lower electronic states (168 atoms): 580 s on 16 vCPUs (AMD EPYC).", "HSE06-D3(BJ) single points on 3 structures in our DFT code, with a search for lower electronic states (168 atoms): 116 s on one H100.", "ωB97M-V single points on 3 structures in our DFT code, with a search for lower electronic states (168 atoms): 344 s on one H100.", "r²SCAN+rVV10 force constants by finite differences in our DFT code, 4 runs (153 to 168 atoms): 1,507 to 3,020 s each on 16 vCPUs (AMD EPYC, Intel Xeon 6975P-C).", "r²SCAN+rVV10 force constants by finite differences in our DFT code (15 atoms): 557 s on 8 vCPUs (Intel Xeon)."]}